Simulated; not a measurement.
{"formula": "Zr4MnBi2", "space_group": "I4/mcm", "property": "relaxed structure and formation energy", "method": {"name": "r²SCAN", "program": "dft", "known_error": "On magnetic metals in our tests, it missed measured formation enthalpies by 0.08 eV per atom and volumes by 2% on average. Its competing phases and elements may have used any of our builds. Put on one zero, their energies agreed within 0.13 meV per atom in nine of ten, but about one magnetic run in fifty ended in another state."}, "notes": ["A learned potential took the relaxation's first steps, and DFT finished it. No distortion of lower symmetry was looked for, except any that an order of spins or orbitals brings, so the crystal may be unstable against one.", "The hull is built from a list of measured and predicted phases of these elements, in the same method. Most of those were relaxed by a learned potential and then loosely by DFT, which in a few left the potential's cell as it was.", "In our tests the cohesive energies of 22 transition metals missed by 0.4 eV per atom on average, and a compound carries its elements' errors in proportion.", "Without spin–orbit coupling, which lowers free atoms of Tl, Pb, Bi and Po, the cohesive energy is too high.", "The states at the Fermi level are averaged over about 0.1 eV.", "The formation energy is relative to ω-Zr (lower in r²SCAN than its usual form), antiferromagnetic δ-Mn (lower in r²SCAN than its usual form) and rhombohedral Bi.", "Our list of phases has no other structure of this formula, so none was compared.", "r²SCAN can give a metal moments that are too large, or that the real one lacks, and can choose the wrong order."], "structure": {"cell": {"a": 11.17, "c": 5.363}, "sites": [["Zr", "16k", 0.0816, 0.1988, 0], ["Mn", "4a", 0, 0, 0.25], ["Bi", "8h", 0.1419, 0.6419, 0]], "relaxed_in": "r²SCAN", "before_relaxation": {"source": "a calculated one, made by putting other elements into a structure from the Materials Project or the Crystallography Open Database and relaxing it with the learned potential PET-OMat", "space_group": "I4/mcm", "cell": {"a": 11.169, "c": 5.398}, "sites": [["Zr", "16k", 0.0798, 0.1952, 0], ["Mn", "4a", 0, 0, 0.25], ["Bi", "8h", 0.1439, 0.6439, 0]]}}, "values": {"formation_energy_eV_per_atom": -0.409, "energy_above_hull_meV_per_atom": 0, "cohesive_energy_eV_per_atom": 4.77, "band_gap_eV": 0.0, "states_at_fermi_level_per_eV_per_atom": 0.41, "unenhanced_sommerfeld_coefficient_mJ_per_K2_per_mol_of_atoms": 0.98, "density_g_per_cm3": 8.32, "volume_Å3_per_atom": 23.9, "magnetic_order": "antiferromagnetic", "kind_of_order_is_decided_in_this_method": true, "net_moment_μB_per_formula_unit": 0.0, "formation_energy_with_spin_orbit_eV_per_atom": -0.385, "band_gap_with_spin_orbit_eV": 0.0, "states_at_fermi_level_with_spin_orbit_per_eV_per_atom": 0.42, "dimensions_of_bonding": 3, "is_polar": false, "nearest_neighbours_Å": {"Mn–Mn": 2.68, "Zr–Mn": 2.75, "Zr–Bi": 3.07}, "neighbours": {"Zr": "2 Mn at 2.75 Å (58° apart), 4 Bi (1 at 3.07, 1 at 3.15 and 2 at 3.29 Å) and 7 Zr at 3.24 to 3.47 Å", "Mn": "2 Mn at 2.68 Å and 8 Zr at 2.75 Å", "Bi": "8 Zr (2 at 3.07, 2 at 3.15 and 4 at 3.29 Å)"}, "lowest_mixture_of_other_formulas": [{"formula": "Zr10Bi7", "space_group": "P-31m", "share_of_atoms": 0.525, "formation_energy_eV_per_atom": -0.463, "structure_is_by_analogy": true}, {"formula": "Zr6MnBi2", "space_group": "P-62m", "share_of_atoms": 0.313, "formation_energy_eV_per_atom": -0.342, "structure_is_from": "the Materials Project"}, {"formula": "ZrMn2", "space_group": "P6_3/mmc", "share_of_atoms": 0.162, "formation_energy_eV_per_atom": -0.171, "structure_is_from": "the Materials Project"}], "energy_above_that_mixture_meV_per_atom": -31}, "notes_on_the_results": {"notes": ["The values with spin–orbit coupling rest on a further run, with no atom moved and the spins started along c. All the others leave it out. In our tests on four compounds of Pb, formation energies lay 0.12 eV per atom below measured enthalpies on average without the coupling, and 0.03 below with it. The coupling's change in the states at the Fermi level is only rough, above all near a band's edge, since its tetrahedra aren't corrected for the bands' curvature. The states vary steeply with energy near the Fermi level, so their average can be far from the density at that level itself.", "The relaxed crystal is itself among the listed phases, one built by analogy with a form of Ti₄MnBi₂."]}, "run_times": {"relaxation_and_ground_state": ["The learned potential PET-OMat, first guess at the structure, which DFT may not use (14 atoms): 16 s on 4 vCPUs (AMD EPYC).", "r²SCAN single point, 14 runs: from 15 s (14 atoms, 160 k-points, light settings) to 2.5 min (28 atoms, 80 k-points, spin-polarised, light settings) on 4 vCPUs, summing to 14 min.", "r²SCAN single point, 2 runs (28 atoms, 96 k-points, spin-polarised, light settings): 60 s to 1.7 min each on 16 vCPUs (AMD EPYC).", "r²SCAN relaxation (14 atoms, 160 k-points, spin-polarised, 5 steps): 74 s on 4 vCPUs (Intel Xeon 6975P-C).", "r²SCAN single point, 3 runs (14 atoms, spin-polarised, light settings): from 48 s (81 k-points) to 3.8 min (192 k-points) on 4 vCPUs, summing to 7.7 min.", "r²SCAN single point with band energies (28 atoms, 160 k-points, bands at 60 k-points, spin-polarised): 72 s on 16 vCPUs (AMD EPYC).", "r²SCAN single point with density of states (28 atoms, 32 k-points, 256-point k-mesh for the density of states, spin-polarised): 1.8 min on 4 vCPUs (Intel Xeon 6975P-C).", "r²SCAN+SOC single point with density of states (28 atoms, 32 k-points, 256-point k-mesh for the density of states): 8 s on one H100 GPU.", "Together these used 2.7 vCPU-hours and 8 s of an H100."]}}